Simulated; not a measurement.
{"formula": "Ag2MgSiS4", "space_group": "I-4", "property": "point defect", "of": {"defect": "Mg on Ag's site", "site": ["Ag", "2a", 0, 0, 0]}, "method": {"name": "r²SCAN supercell at one k-point, searched from several starting structures in PBEsol, corrected for its size, and set against HSE06's band edges", "program": "VASP 6.6.1, with our DFT code for the band edges and the permittivity, and pydefect 0.10.1 for the correction"}, "notes": ["The remaining notes are on the crystal's structure and ground state.", "r²SCAN puts Cu's and Ag's filled d levels too high, so such a compound's gap is typically 0.6 to 1.1 eV too narrow, and can close."], "caution": "Some of these results are doubtful; see the notes after them.", "values": {"host_band_gap_eV": 2.93, "stable_charges": [1, 0], "transition_levels": [{"charges": "+1/0", "above_valence_band_eV": 2.87, "below_conduction_band_eV": 0.06, "kind": "shallow donor"}], "formation_energy_with_fermi_level_at_valence_band_top_eV": {"+1": -0.66, "0": 2.21, "-1": 5.47}, "formation_energy_with_fermi_level_in_mid_gap_eV": 0.81, "growth_for_these_energies": {"favours_the_defect": "most", "chemical_potentials_from_elements_at_0_K_eV": {"Mg": -2.96, "Ag": 0.0}, "in_equilibrium_with": ["the phases into which the crystal would decompose, in its place", "elemental Ag", "solid Ag₁₀Si₃S₁₁ from the Materials Project", "solid Ag₈SiS₆ from the Materials Project", "solid Mg₂SiS₄ from the Materials Project"]}, "opposite_growth": {"chemical_potentials_from_elements_at_0_K_eV": {"Mg": -3.49, "Ag": -0.26}, "in_equilibrium_with": ["the phases into which the crystal would decompose, in its place", "elemental S", "solid Ag₁₀Si₃S₁₁ from the Materials Project", "solid Ag₈SiS₆ from the Materials Project", "solid Mg₂SiS₄ from the Materials Project"], "adds_to_formation_energy_eV": 0.26}}, "structure": {"cell": {"a": 5.714, "c": 10.617}, "sites": [["Ag", "2a", 0, 0, 0], ["Ag", "2c", 0, 0.5, 0.25], ["Mg", "2b", 0, 0, 0.5], ["Si", "2d", 0, 0.5, 0.75], ["S", "8g", 0.2088, 0.276, 0.6348]], "relaxed_in": "r²SCAN", "starting_structure": "a calculated one from the Alexandria database"}, "ground_state": {"method": "r²SCAN", "program": "our DFT code", "energy_above_hull_meV_per_atom": 6, "magnetic_order": "none"}, "notes_on_the_results": {"notes": ["Charges from +1 to −1 were calculated, in a supercell of 48 atoms whose images lie 10.5 Å apart. There, at one mean-value k-point, away from Γ, VASP relaxed 13 defect structures with PBEsol, and then, with r²SCAN, the best at each charge that the defect held. A relaxation stops, often at its first step in the second functional, once it is predicted to gain under 4 meV more in the first or 8 meV in the second, and that gain is counted. One that runs out of steps may have up to 50 meV left. The size correction (after Kumagai and Oba) uses a static permittivity of 7.3 to 7.9 by axis. Of two sites it is on the one that is lowest at a charge of +1, by 0.15 eV in PBEsol. Its other charges were started only there, and on another site its levels may differ.", "Aligned by the mean electrostatic potential, HSE06's valence-band top lies 0.53 eV below r²SCAN's, and its conduction-band bottom 0.16 eV above r²SCAN's, whose gap is 2.24 eV with the supercell's settings. Unless it is said below, a deep level stays put while those edges move, so its depth changes by that edge's shift.", "The level (+1/0) is shallow: no deeper state of its electron was found by a search that began in PBEsol, and a hydrogen-like model with a calculated band mass of 0.26 free-electron masses binds it by roughly 0.06 eV. No negative state was found to be stable in the gap (though the crossing (+1/−1) lies only 0.13 eV inside the conduction band).", "At a charge of +1, it has 4 S at 2.45 Å, where Ag had 4 S at 2.54 Å.", "At a charge of −1 it or the atoms near it can rearrange, but the best such structure that was found misses being stable by 0.32 eV where it comes nearest: it has 4 S at 2.51 to 2.60 Å and 1 Ag at 2.65 Å, where Ag had 4 S at 2.54 Å, and lies 0.5 Å off the site, and one Ag atom has moved 1.0 Å towards the defect's site.", "These energies put the crystal 6 meV per atom above its competing phases of other formulas, which is within the functional's error, so it is taken as level with them, which narrows the chemical potentials' range or fixes them.", "With the Fermi level less than 0.66 eV above the valence-band top its energy is below zero, so it would form until it had pushed the Fermi level back.", "Only the nearest neighbours are listed, so longer bonds may be left out. HSE06 often makes so wide a gap too narrow, by a few tenths of an eV or, in the widest, by over 2 eV, so levels may lie further from one edge or both than is given, and one just inside the true gap may be missed. The edges' error also passes into the formation energies of charged states, and of those with a shallow or localised carrier."], "on_the_method": {"known_error": "This sort of defect wasn't checked systematically, but donors' levels deeper than 0.1 eV were 0.4 eV from measured ones on average, and anion vacancies' 0.6 eV; formation energies were 0.5 eV off for Schottky and Frenkel pairs, nearly all in halides, and a like calculation of neutral oxygen vacancies was 0.8 eV off."}}, "run_times": {"this_property": ["Our DFT code, r²SCAN single point (8 atoms, 4×4×4 k-mesh): 7 s on 4 vCPUs (Intel Xeon).", "Our DFT code, HSE06 single point with band energies (8 atoms, 4×4×4 k-mesh, bands at 1 k-point): 26 s on 16 vCPUs (Intel Xeon).", "Our DFT code, r²SCAN single point with band energies (8 atoms, 5×5×5 k-mesh, bands at 4 k-points): 6 s on 4 vCPUs (Intel Xeon).", "Our DFT code, r²SCAN DFPT Γ-point phonons, permittivity and Born charges with their ground state (8 atoms, 5×5×5 k-mesh, further k-points of its own for the field's response): 38 s on 16 vCPUs (Intel Xeon).", "pydefect, finite-size charge corrections, 15 runs: 2 to 4 s each on 4 vCPUs (AMD EPYC), summing to 45 s.", "Its runs, timed or not, include those on the perfect crystal, and any on an element, but not those behind its hull of competing phases."]}}